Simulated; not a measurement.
{"formula": "FrCoO2", "space_group": "Cmcm", "property": "magnetic ground state among collinear orders", "method": {"name": "r²SCAN+U (U = 2.3 eV on Co)", "program": "dft", "known_error": "On oxides and halides with a U in our tests, it told rightly whether a magnet has a net moment or is an antiferromagnet in 158 of 184, missed measured ordered moments by 0.3 μB on average, and gave an order to 10 of 11 that really have none."}, "notes": ["The moments are spins alone, and a site's is that within a sphere whose radius is about 0.4 of its atom's shortest bond.", "The values with spin–orbit coupling rest on a further run, with no atom moved and the spins started along c. All the others leave it out.", "Nearly all the compounds of Fr from which the hull is built are copies of like elements' compounds, so a missing competing phase is likelier than usual.", "In our tests on oxides, the gap in r²SCAN with a U missed measured ones by 0.5 eV on average, and was about as often too wide as too narrow."], "caution": "Some of these results are doubtful; see the notes after them.", "structure": {"cell": {"a": 5.51, "b": 12.431, "c": 5.454}, "sites": [["Fr", "4c", 0, 0.1851, 0.25], ["Co", "4c", 0, 0.4985, 0.25], ["O", "8f", 0, 0.4019, 0.5028]], "relaxed_in": "r²SCAN+U (U = 2.3 eV on Co)", "starting_structure": "a guess, made by putting other elements into another crystal's structure, with its cell estimated from like compounds, by learned potentials and a fit to DFT's volumes"}, "values": {"magnetic_order": "antiferromagnetic", "kind_of_order_is_decided_in_this_method": true, "net_moment_μB_per_formula_unit": 0.0, "site_moments_μB": {"Co": [1.72, -1.72]}, "with_spin_orbit": {"sizes_of_spin_moments_μB": {"Co": 1.72}}, "without_it_on_the_same_k_points": {"sizes_of_spin_moments_μB": {"Co": 1.72}}, "list_of_orders": [{"order": "spins opposed in all of the Co–Co pairs at 2.72 Å, none at 5.51 Å and all at 6.79 Å", "energy_meV_per_magnetic_atom": -39}, {"order": "spins opposed in all of the Co–Co pairs at 2.72 Å, all at 5.51 Å and all at 6.79 Å", "energy_meV_per_magnetic_atom": -39}, {"order": "spins opposed in all of the Co–Co pairs at 2.72 Å, all at 5.51 Å and none at 6.79 Å", "energy_meV_per_magnetic_atom": -39}, {"order": "the ground state's order (spins opposed in all of the Co–Co pairs at 2.72 Å, none at 5.51 Å and none at 6.79 Å)", "energy_meV_per_magnetic_atom": -38}, {"order": "parallel spins", "energy_meV_per_magnetic_atom": 0}]}, "ground_state": {"method": "r²SCAN+U", "program": "dft", "energy_above_hull_meV_per_atom": 17}, "notes_on_the_results": {"notes": ["By their coarse meshes of k-points, the list's energies can be several meV off.", "The crystal's relaxation began in space group C2/c with 8 atoms in the primitive cell, and ended within 0.03 Å of the higher symmetry of space group Cmcm.", "The crystal lies 17 meV per atom above another structure of this formula, one built by analogy with a form of CsCoO₂, in space group Cmce.", "Spins are opposed in all of the Co–Co pairs at 2.73 Å. The spins form alternating (001) layers, 2.7 Å apart.", "This is the lowest state found from 18 collinear starts. The list's distances and energies, per Co, are from rougher runs with fewer k-points, on the structure relaxed from parallel spins. With the two compared states relaxed and with the full k-points, this state lies 42 meV per Co below parallel spins. The order that is lowest in the list ends 0.1 meV per Co above this one. The list leaves out further states, from −16.1 up.", "The electrons with a U may settle in several states, and this is the lowest that a search found in this cell. A run that starts from free atoms' orbitals, with high parallel spins, ends instead in another insulating state. Before DFT's relaxation, which may have begun from a structure that a learned potential had relaxed, that lies 22 meV per atom above the lowest state that a search of the orbitals finds."]}}